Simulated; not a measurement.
{"formula": "Tl2AuBr5", "space_group": "C2/m", "property": "band gap", "method": {"name": "HSE06, without phonons or spin–orbit coupling, but for the values that name the coupling", "program": "dft", "known_error": "In our tests on 150 semiconductors to which it gave 1 to 4 eV, HSE06 missed the measured gap by 0.3 eV on average, and was up to about 1 eV too narrow in ionic ones."}, "notes": ["HSE06's band edges were sought on its k-mesh, at points where the ground state's bands lie at or near their edges, and where its own levels pointed to a narrower gap. So a place that symmetry doesn't fix is usually taken from those bands, and is only rough.", "The change that spin–orbit coupling makes to the gap is from HSE06 made self-consistent with it.", "In our tests on five halides of Tl or Pb, HSE06's gap with the coupling was 0.4 to 1.0 eV narrower than the measured one.", "Coordinates of k are in the reciprocal axes of the conventional cell."], "structure": {"cell": {"a": 9.498, "b": 9.207, "c": 7.265, "beta": 128.47}, "sites": [["Tl", "4i", 0.2938, 0, 0.7112], ["Au", "2a", 0, 0, 0], ["Br", "2d", 0, 0.5, 0.5], ["Br", "8j", 0.0047, 0.19, 0.7651]], "relaxed_in": "r²SCAN+rVV10", "starting_structure": "a calculated one from the Alexandria database"}, "values": {"band_gap_eV": 1.41, "gap_type": "indirect", "valence_top_at": "near k = (0.7, 0, 0.05)", "conduction_bottom_at": "zone-boundary point k = (0.5, 0.5, −0.5)", "least_direct_gap_eV": 1.57, "least_direct_gap_at": "zone-boundary point k = (0.5, 0.5, −0.5)", "band_gap_with_spin_orbit_eV": 1.37, "least_direct_gap_with_spin_orbit_eV": 1.56}, "ground_state": {"method": "r²SCAN+rVV10", "program": "dft", "energy_above_hull_meV_per_atom": 20, "band_gap_eV": 0.94, "band_gap_with_spin_orbit_eV": 0.89, "magnetic_order": "none"}, "run_times": {"this_property": ["HSE06 single point with band energies, 2 runs (8 atoms): 12 s (16 k-points, bands at 2 k-points) and 23 s (60 k-points, bands at 8 k-points) on 16 vCPUs (Intel Xeon).", "HSE06+SOC single point with band energies (8 atoms, 16 k-points, bands at 2 k-points): 47 s on 16 vCPUs (Intel Xeon).", "Together these used 22 vCPU-minutes."]}}